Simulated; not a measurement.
{"formula": "La4O4S3", "space_group": "Amm2", "property": "Raman spectrum", "method": {"name": "harmonic modes at Γ, from force constants, Born charges and Raman tensors by perturbation theory in r²SCAN, with Placzek's formula for a powder's areas at 532 nm and 300 K, off resonance", "program": "The DFT code, with our own scripts for the modes, their symmetries and their areas", "known_error": "In our tests on 40 insulators, half of 110 measured Raman lines were met within 1.4%, and nine in ten within 7%; the line of largest area was the one that is measured strongest in 8 of 10 crystals (whose spectra we took from memory), and no efficiency was set against a measured one."}, "notes": ["Strongest means of largest area. Widths aren't calculated, and a narrow line may stand taller.", "Only a few kinds of bond are examined in naming a mode's motion, so it may also stretch others.", "Stability away from Γ wasn't calculated.", "The remaining notes are on the crystal's structure and ground state.", "The gap in r²SCAN is typically 20 to 30% too narrow, by our tests."], "caution": "Some of these results are doubtful; see the notes after them.", "values": {"lines_allowed_by_symmetry": 30, "strongest_line_cm-1": 408, "strongest_line_percent_of_area": 80, "strongest_line_efficiency_1e-9_per_cm_per_sr": 8600, "total_efficiency_1e-9_per_cm_per_sr": 11000, "lines": [{"frequency_cm-1": 70, "symmetry": "B1", "area_percent_of_strongest": "<1", "kinetic_energy_and_motion": "S 75%, La 21%"}, {"frequency_cm-1": 92, "symmetry": "B2", "area_percent_of_strongest": "<1", "kinetic_energy_and_motion": "La 79%, S 19%"}, {"frequency_cm-1": 99, "symmetry": "A2", "area_percent_of_strongest": "<1", "kinetic_energy_and_motion": "La 96%"}, {"frequency_cm-1": 100, "symmetry": "B1", "area_percent_of_strongest": "<1", "kinetic_energy_and_motion": "La 86%"}, {"frequency_cm-1": 103, "symmetry": "A1", "area_percent_of_strongest": 10, "kinetic_energy_and_motion": "La 85%"}, {"frequency_cm-1": 123, "symmetry": "B2", "area_percent_of_strongest": "<1", "kinetic_energy_and_motion": "La 97%"}, {"frequency_cm-1": 130, "symmetry": "B1", "area_percent_of_strongest": "<1", "kinetic_energy_and_motion": "La 98%"}, {"frequency_cm-1": 137, "symmetry": "B2", "area_percent_of_strongest": "<1", "kinetic_energy_and_motion": "S 83%, La 17%"}, {"frequency_cm-1": 162, "symmetry": "B2", "area_percent_of_strongest": "<1", "kinetic_energy_and_motion": "S 81%, La 19%"}, {"frequency_cm-1": 163, "symmetry": "B1", "area_percent_of_strongest": "<1", "kinetic_energy_and_motion": "S 79%, La 18%"}, {"frequency_cm-1": 165, "symmetry": "A1", "area_percent_of_strongest": 1, "kinetic_energy_and_motion": "S 50%, La 48%"}, {"frequency_cm-1": 182, "symmetry": "A1", "area_percent_of_strongest": "<1", "kinetic_energy_and_motion": "S 81%, La 16%"}, {"frequency_cm-1": 183, "symmetry": "B1", "area_percent_of_strongest": "<1", "kinetic_energy_and_motion": "La 68%, S 28%"}, {"frequency_cm-1": 196, "symmetry": "A1", "area_percent_of_strongest": "<1", "kinetic_energy_and_motion": "La 66%, S 33%"}, {"frequency_cm-1": 203, "symmetry": "A1", "area_percent_of_strongest": "<1", "kinetic_energy_and_motion": "La 97%"}, {"frequency_cm-1": 215, "symmetry": "A2", "area_percent_of_strongest": "<1", "kinetic_energy_and_motion": "S 97%"}, {"frequency_cm-1": 237, "symmetry": "B1", "area_percent_of_strongest": "<1", "kinetic_energy_and_motion": "S 83%"}, {"frequency_cm-1": 289, "symmetry": "B1", "area_percent_of_strongest": "<1", "kinetic_energy_and_motion": "O 85%"}, {"frequency_cm-1": 289, "symmetry": "B2", "area_percent_of_strongest": "<1", "kinetic_energy_and_motion": "O 91%"}, {"frequency_cm-1": 297, "symmetry": "A1", "area_percent_of_strongest": "<1", "kinetic_energy_and_motion": "O 99%"}, {"frequency_cm-1": 318, "symmetry": "B1", "area_percent_of_strongest": "<1", "kinetic_energy_and_motion": "O 94%"}, {"frequency_cm-1": 320, "symmetry": "A1", "area_percent_of_strongest": "<1", "kinetic_energy_and_motion": "O 91%"}, {"frequency_cm-1": 341, "symmetry": "A2", "area_percent_of_strongest": "<1", "kinetic_energy_and_motion": "O 99%"}, {"frequency_cm-1": 353, "symmetry": "B2", "area_percent_of_strongest": "<1", "kinetic_energy_and_motion": "O 98%"}, {"frequency_cm-1": 408, "symmetry": "A1", "area_percent_of_strongest": 100, "kinetic_energy_and_motion": "S 96%; stretches S–S"}, {"frequency_cm-1": 418, "symmetry": "B1", "area_percent_of_strongest": 2, "kinetic_energy_and_motion": "O 99%"}, {"frequency_cm-1": 424, "symmetry": "B2", "area_percent_of_strongest": 4, "kinetic_energy_and_motion": "O 99%"}, {"frequency_cm-1": 433, "symmetry": "A1", "area_percent_of_strongest": 2, "kinetic_energy_and_motion": "O 86%"}, {"frequency_cm-1": 457, "symmetry": "B1", "area_percent_of_strongest": "<1", "kinetic_energy_and_motion": "O 95%"}, {"frequency_cm-1": 497, "symmetry": "A1", "area_percent_of_strongest": "<1", "kinetic_energy_and_motion": "O 96%"}], "optical_modes_by_where_symmetry_allows_them": {"Raman": "3A2", "Raman and infrared": "10A1 + 10B1 + 7B2"}, "mean_electronic_permittivity": 5.35}, "structure": {"cell": {"a": 8.478, "b": 4.038, "c": 12.91}, "sites": [["La", "2a", 0, 0, 0], ["La", "2b", 0.5, 0, 0.0188], ["La", "4c", 0.2349, 0, 0.6938], ["O", "2a", 0, 0, 0.5921], ["O", "2b", 0.5, 0, 0.6209], ["O", "4c", 0.2435, 0, 0.0922], ["S", "2a", 0, 0, 0.3158], ["S", "4c", 0.3732, 0, 0.3573]], "relaxed_in": "r²SCAN", "starting_structure": "a calculated one, made by putting other elements into a structure from the Materials Project or the Crystallography Open Database and relaxing it with the learned potential PET-OMat"}, "ground_state": {"method": "r²SCAN", "program": "dft", "energy_above_hull_meV_per_atom": 1, "magnetic_order": "none"}, "notes_on_the_results": {"notes": ["In the vibration at 408 cm⁻¹, with the largest move of an atom taken as 0.1 Å, the first-order changes of length include +0.20 Å for S–S (2.15 Å long) and −0.04 to +0.04 Å for La–S (3.10 to 3.24 Å long, and changing most at 3.15).", "For the three strongest lines, the sites with at least 15% of the kinetic energy are: S2 (96%) in the A1 line at 408 cm⁻¹; La2 (35%), La1 (29%) and La3 (21%) in the A1 line at 103 cm⁻¹; O1 (70%) and O3 (26%) in the B2 line at 424 cm⁻¹. An element's sites are numbered in the structure's order.", "With a least direct gap of only 2.67 eV in r²SCAN, the Raman strengths are rough, and in our test a gap of 1.2 eV gave ZnO the wrong strongest line. They grow fast as a gap narrows, so any error in the gap shows in them, and a laser of 2.33 eV that is near the real gap, or above it, gives other strengths, by resonance.", "Polar modes are given at their transverse frequencies, with only the Raman area that is scattered within about 15 cm⁻¹ of those. Their longitudinal and oblique waves scatter at other frequencies, up to 522 cm⁻¹, and are left out of the lines, the total and the shares."]}, "run_times": {"this_property": ["r²SCAN DFPT Γ-point phonons, permittivity and Born charges with their ground state (11 atoms, 80 k-points, 300-point k-mesh for the density and further k-points of its own for the field's response): 77 s on 16 vCPUs (AMD EPYC).", "r²SCAN DFPT Raman tensors and χ⁽²⁾ with their ground state (11 atoms, 108 k-points, 500-point k-mesh for the density and further k-points of its own for the field's response): 4.2 min on 16 vCPUs (AMD EPYC).", "Together these used 88 vCPU-minutes."]}}